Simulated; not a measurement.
{"property": "core-level binding energies and their shifts (XPS)", "surface": "bare InP(110)", "species": "HfCl4 (hafnium tetrachloride), adsorbed whole. Its Hf is bonded to 1 P of the surface; 2 of its Cl are each bonded to 1 In of the surface.", "structure_from": "r²SCAN+rVV10 in our DFT code relaxed it, after a search with a learned potential. It's the lowest structure found in which the adsorbate stays whole, and its reactions, which may lead lower, weren't searched for. In that functional it lies at -1.49 eV from the clean slab and the free adsorbate.", "series": ["Core levels after adsorption of compounds of Hf on bare InP(110), changing the ligands", "Core levels after adsorption of the compounds MCl4 on bare InP(110), changing the central atom M", "Core levels after adsorption of HfCl4 on the bare (110) faces of zinc-blende semiconductors, changing the compound"], "slab": "The slab was cut from the bulk crystal, with 5 atomic layers and a bare, relaxed back. The lowest 2 are held. Here its cell has 30 In, 30 P, Hf and 4 Cl in all, on 1.47 nm², which makes 0.68 of the added species per nm².", "definition": "A binding energy is the energy that takes one electron out of that atom's core shell, with the other electrons relaxed and the nuclei held, as in the main line of an X-ray photoelectron spectrum (XPS). It counts from the clean face's vacuum level, with the substrate's own lines held where they are on the clean face, as spectra are aligned in practice. A measured spectrum counts from the sample's Fermi level, and so lies several eV lower, so it's the distances between the lines here, the substrate's included, that compare with one. A shift is this line less the other, so that a positive one is a higher binding energy. Its initial-state part is the change in the depth of the shell's Kohn–Sham level without a hole, and its final-state part is the rest, which is negative where the hole is better screened. Satellites, multiplets and vibrations are left out.", "method": "Plane-wave PAW DFT in VASP 6.6.1, in r²SCAN, HSE06 and PBEsol, all on that one structure, with a cutoff of 450 eV, real-space projectors, Gaussian smearing of 0.05 eV, a shifted 2×2 mesh, and the Coulomb kernel cut off across the vacuum. The PAW files are In_d, P_GW, Hf_sv_GW and Cl_GW. Each energy is the difference of two self-consistent total energies, with and without the hole (ΔSCF). The hole is spherical and has no spin, and the rest of the core is frozen. The runs have no spin. The electron leaves the slab. Our own classical correction turns the thin slab, with a hole in every cell, into a thick solid with one hole. It treats the hole as a charge in a layered dielectric (after Komsa and Pasquarello, Phys. Rev. Lett. 110, 095505, 2013), whose permittivity is the slab's own answer to a field in r²SCAN. With a hole the bands' fillings are held, with few or no empty bands, so VASP's warnings of too few bands and of their order are expected. The energy is minimised until a step gains under 3 meV, or for at most 16 steps (twice, if those still gain over 30), in PBEsol from the ground state's orbitals, and then in each other functional from the last one's. That aims at the state which grows out of the ground state, though where the hole pulls an empty level down, electrons can drift into it. HSE06 took one point of that mesh, plus r²SCAN's change from there to the whole mesh. Charges are Bader's, from critic2, and count the hole's own. They're only a rough guide to a shift, since a hole makes its atom's basin swell, and the border between two atoms of one element moves easily. So a species' gain of Bader electrons overstates what the hole draws from the slab, most of all where its atom is bonded to the surface. A bond here is a distance within about 0.4 Å of the sum of two covalent radii.", "scale": "The calculation gives only differences, so each functional is made to match one measured line of each element, which no shift depends on: Hf 4f7/2 at 14.2 eV from the Fermi level in hafnium (as given by the X-Ray Data Booklet), with HSE06 made to match r²SCAN on HfCl4 gas instead; Cl 2p3/2 at 207.39 eV in HCl gas (as given by Beach, 1985); In 3d5/2 at 443.9 eV from the Fermi level in indium (as given by the X-Ray Data Booklet), with HSE06 made to match r²SCAN on InMe3 gas instead; P 2p3/2 at 137.04 eV in PH3 gas (our estimate from the 136.87 eV of Perry et al., 1974, on a later calibration). ", "known_errors": "Our lab check was on bare and ended faces of Si, Ge, diamond and SiC, small organic molecules on Si and Ge, and bare III–V faces. r²SCAN missed 31 measured shifts between two lines of one element in one sample by 0.12 eV on average, or 25% of their mean size (HSE06 by 0.12 eV and PBEsol by 0.14 eV), and by 0.6 at most, and had the right sign in 24 of the 25 of 0.2 eV or more. It missed 6 distances between lines of unlike elements by 0.17 eV on average, or 0.06% (HSE06 by 0.16 eV and PBEsol by 0.24 eV), and by 0.3 at most. In a change of those from one species or surface to another it missed by 0.23 eV, or 25% of the changes' mean size. That met our own marks. It had no case like this one, with such a species on this sort of substrate, so these values' errors may be larger. A transition metal's own line in a compound is less sure: r²SCAN missed 6 measured shifts of Ti, Cr, Fe and Co between gases by 0.45 eV on average, or 18% (HSE06 by 0.30 eV). The scale of Hf and In is set in a metallic crystal, and carries over to other materials less well. On such scales r²SCAN's binding energies of gases were off from measurements by -0.1 to +0.1 eV for Sn, -1.2 to -0.3 eV for Ti, -1.1 to -0.3 eV for Cr, +0.3 to +0.4 eV for Fe and +0.2 to +0.9 eV for Co (at most 0.3%), and no other element was tested. A distance between such a line and another element's has that error too, and shifts between like compounds should be surer. On the molecules by which we chose the PAW files, r²SCAN's shifts differed on average from those of all-electron PySCF, whose whole core relaxes, by 0.04 eV for Hf (2%; 3 molecules; 0.25 eV in the final-state part alone), 0.09 eV for Cl (3%; 7 molecules; 0.03 eV in the final-state part alone), 0.04 eV for In (2%; 3 molecules; 0.08 eV in the final-state part alone) and 0.25 eV for P (7%; 6 molecules; 0.10 eV in the final-state part alone). In tests on a few insulators and semiconductors, a line moved by 0.03 eV on average and 0.16 at most with the holes twice as far apart, at the same coverage (21 holes, in PBEsol); by 0.03 eV on average and 0.10 at most with a thicker slab (9 holes, in PBEsol); by 0.01 eV on average and 0.08 at most with a finer k-mesh (15 holes, in PBEsol); by 0.03 eV on average and 0.13 at most with a cutoff of 600 eV and exact projectors (9 holes, in r²SCAN). Between our thin slabs of one compound, the distance of the substrate's own lines from each other varies by up to about 0.4 eV (0.7 in SrTiO₃). No shift of a surface species from a free molecule was checked against measurements, and such a one also has the error of the face's vacuum level. The lines are for this coverage, and include the field of the species in the other cells. In three PBEsol tests outside metals, a quarter of the coverage moved a line by 0.14 to 0.37 eV, or 14 to 27% of the species' change to the vacuum level. A line also depends on its structure: bonds 0.02 Å shorter moved one molecule's Hf 4f by 0.22 eV.", "substrate": {"about": "Its own lines are of a hole on one atom near the clean slab's middle, which is only 4 Å under its outermost atoms, moved by their initial-state shifts to the mean of that element's atoms there.", "binding_energy_eV": {"In 3d5/2": {"r²SCAN": 449.21, "HSE06": 449.18, "PBEsol": 449.12}, "P 2p3/2": {"r²SCAN": 133.32, "HSE06": 133.34, "PBEsol": 133.51}}, "electronic_permittivity_in_the_slab's_middle_in_r²SCAN": 10.0, "change_of_the_vacuum_level_from_the_clean_face's_in_r²SCAN_eV": 0.46}, "lines": [{"line": "Hf 4f7/2", "atom": "Hf1", "which_is": "Hf in HfCl4, bonded to 4 Cl, and to P of the surface", "atoms_like_it_with_itself": 1, "bond_lengths_ang": {"Cl": [2.34, 2.35, 2.49, 2.5], "surface P": [2.53]}, "height_over_the_clean_face's_outermost_heavy_atom_ang": 1.9, "doubt": "Its energy was slow to settle, probably as electrons drifted into a level that the hole pulls down. So every functional's value may include some or all of that transfer, and a measured line may be split, or lie higher. ", "binding_energy_eV": {"r²SCAN": 21.84, "HSE06": 21.86, "PBEsol": 21.41}, "shifts": [{"from": "free HfCl4's Hf bonded to 4 Cl", "eV": {"r²SCAN": -2.42, "HSE06": -2.4, "PBEsol": -2.48}, "initial-state_part_in_r²SCAN_eV": -0.29, "final-state_part_in_r²SCAN_eV": -2.13}], "in_r²SCAN": {"bader_charge_without_and_with_the_hole_e": [2.25, 2.11], "species'_gain_of_bader_electrons_with_the_hole": 0.61, "correction_for_the_hole's_images_already_included_eV": 2.23}}, {"line": "Cl 2p3/2", "atom": "Cl2", "which_is": "Cl in HfCl4, bonded to Hf, and to In of the surface", "atoms_like_it_with_itself": 2, "bond_lengths_ang": {"Hf": [2.5], "surface In": [2.69]}, "height_over_the_clean_face's_outermost_heavy_atom_ang": 1.5, "binding_energy_eV": {"r²SCAN": 203.87, "HSE06": 203.84, "PBEsol": 203.82}, "shifts": [{"from": "free HfCl4's Cl bonded to Hf", "eV": {"r²SCAN": -2.26, "HSE06": -2.31, "PBEsol": -2.32}, "initial-state_part_in_r²SCAN_eV": -0.42, "final-state_part_in_r²SCAN_eV": -1.84}], "in_r²SCAN": {"bader_charge_without_and_with_the_hole_e": [-0.67, 0.01], "species'_gain_of_bader_electrons_with_the_hole": 0.25, "correction_for_the_hole's_images_already_included_eV": 2.28}}, {"line": "Cl 2p3/2", "atom": "Cl3", "which_is": "Cl in HfCl4, bonded to Hf", "atoms_like_it_with_itself": 2, "bond_lengths_ang": {"Hf": [2.35]}, "height_over_the_clean_face's_outermost_heavy_atom_ang": 2.9, "binding_energy_eV": {"r²SCAN": 203.62, "HSE06": 203.62, "PBEsol": 203.61}, "shifts": [{"from": "free HfCl4's Cl bonded to Hf", "eV": {"r²SCAN": -2.51, "HSE06": -2.53, "PBEsol": -2.52}, "initial-state_part_in_r²SCAN_eV": -0.86, "final-state_part_in_r²SCAN_eV": -1.65}], "in_r²SCAN": {"bader_charge_without_and_with_the_hole_e": [-0.61, 0.07], "species'_gain_of_bader_electrons_with_the_hole": 0.27, "correction_for_the_hole's_images_already_included_eV": 2.46}}, {"line": "In 3d5/2", "atom": "In4", "which_is": "surface In bonded to 3 P, and to Cl of the species", "atoms_like_it_with_itself": 2, "bond_lengths_ang": {"P": [2.51, 2.54, 2.56], "species Cl": [2.69]}, "height_over_the_clean_face's_outermost_heavy_atom_ang": -0.4, "binding_energy_eV": {"r²SCAN": 449.28, "HSE06": 449.25, "PBEsol": 449.16}, "shifts": [{"from": "the substrate's own line", "eV": {"r²SCAN": 0.07, "HSE06": 0.07, "PBEsol": 0.04}, "initial-state_part_in_r²SCAN_eV": -0.15, "final-state_part_in_r²SCAN_eV": 0.22}], "in_r²SCAN": {"bader_charge_without_and_with_the_hole_e": [0.97, 1.13], "correction_for_the_hole's_images_already_included_eV": 2.05}}, {"line": "P 2p3/2", "atom": "P5", "which_is": "surface P bonded to 3 In, and to Hf of the species", "atoms_like_it_with_itself": 1, "bond_lengths_ang": {"In": [2.56, 2.56, 2.61], "species Hf": [2.53]}, "height_over_the_clean_face's_outermost_heavy_atom_ang": -0.4, "binding_energy_eV": {"r²SCAN": 133.64, "HSE06": 133.68, "PBEsol": 133.77}, "shifts": [{"from": "the substrate's own line", "eV": {"r²SCAN": 0.32, "HSE06": 0.34, "PBEsol": 0.27}, "initial-state_part_in_r²SCAN_eV": 0.07, "final-state_part_in_r²SCAN_eV": 0.25}], "in_r²SCAN": {"bader_charge_without_and_with_the_hole_e": [-1.08, -1.03], "correction_for_the_hole's_images_already_included_eV": 2.1}}], "agreement_of_the_functionals": {"shifts_whose_sign_they_agree_on": 4, "shifts_whose_sign_they_disagree_on": 0, "other_shifts_within_0.1_eV_of_zero_in_one_or_more": 1, "their_mean_span": "0.05 eV, or 3% of the shifts' mean size"}, "clean_face's_top_atoms'_binding_energies_in_r²SCAN_eV": ["P bonded to 3 In, 0.0 Å deep: 133.15", "In bonded to 3 P, 0.7 Å deep: 449.51"], "structure": {"about": "In Å, with z along the outward normal. The atoms with lines are numbered, and the rest of the species and the slab's nearest atoms follow.", "cell_ang": [[12.486, 0.0, 0.0], [0.0, 11.772, 0.0], [0.0, 0.0, 22.0]], "atoms": ["Hf1 0.00 0.00 0.00", "Cl2 -1.72 1.78 -0.34", "Cl3 1.70 -1.20 1.08", "In4 -2.03 3.58 -2.32", "P5 -0.01 -1.19 -2.23", "Cl 1.69 1.80 -0.30", "Cl -1.68 -1.18 1.13", "P -0.01 4.99 -1.86", "P -4.15 4.89 -1.84", "P -2.11 1.83 -4.18", "In 2.27 -2.32 -2.54", "In -2.29 -2.32 -2.55", "In -0.01 0.43 -4.27", "In 2.02 3.58 -2.31"]}, "run_times": ["the ground state of a slab in VASP, in PBEsol and then r²SCAN, with its answer to a field (65 atoms): 765 s on 16 vCPUs (Intel Xeon).", "the ground state of a slab in VASP, in PBEsol and then r²SCAN and then HSE06 (65 atoms): 1,699 s on 16 vCPUs (Intel Xeon).", "a core hole of a slab in VASP, in PBEsol and then r²SCAN, 5 runs (65 atoms): 497 to 679 s each on 16 vCPUs (AMD EPYC).", "a core hole of a slab in VASP, in PBEsol and then r²SCAN and then HSE06, 5 runs (65 atoms): 990 to 1,766 s each on 16 vCPUs (AMD EPYC, Intel Xeon)."]}